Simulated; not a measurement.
{"formula": "Bi7O5F11", "space_group": "C2", "property": "relaxed structure and ground state", "method": {"name": "r²SCAN+rVV10", "program": "dft", "spin_orbit_shift_from": {"band gap": "r²SCAN+rVV10+SOC", "formation energy": "r²SCAN+rVV10+SOC"}, "in_general": "The crystal is relaxed with density functional theory in a plane-wave PAW code, using r²SCAN+rVV10, with spin. That is r²SCAN, a meta-GGA functional, with the nonlocal rVV10 term for dispersion forces. DFT starts from a learned potential's guess (PET-MAD or PET-OMat) where that lies near the starting structure, and from the starting structure too where the guess goes far. A few collinear magnetic orders are tried wherever a moment survives, and the relaxation keeps the starting symmetry unless such an order lowers it. All this is at 0 K, for perfectly ordered crystals, without zero-point energy, spin–orbit coupling or a Hubbard U."}, "structure": {"cell": {"a": 13.468, "b": 5.47, "c": 9.134, "beta": 95.67}, "sites": [["Bi", "2a", 0, 0, 0], ["Bi", "4c", 0.0706, 0.6032, 0.7118], ["Bi", "4c", 0.1252, 0.0235, 0.4204], ["Bi", "4c", 0.1933, 0.5897, 0.14], ["O", "2b", 0, 0.8074, 0.5], ["O", "4c", 0.0576, 0.8184, 0.2255], ["O", "4c", 0.1082, 0.7265, 0.9495], ["F", "2b", 0, 0.3035, 0.5], ["F", "4c", 0.0571, 0.3257, 0.2174], ["F", "4c", 0.1403, 0.977, 0.6921], ["F", "4c", 0.177, 0.2396, 0.9794], ["F", "4c", 0.1893, 0.6516, 0.4641], ["F", "4c", 0.2434, 0.9707, 0.2393]], "relaxed_in": "r²SCAN+rVV10", "starting_structure": "a measured one from the Crystallography Open Database", "before_relaxation": {"space_group": "C2", "cell": {"a": 13.524, "b": 5.529, "c": 9.189, "beta": 96.17}, "sites": [["Bi", "2a", 0, 0, 0], ["Bi", "4c", 0.0689, 0.6034, 0.7129], ["Bi", "4c", 0.1258, 0.0182, 0.4208], ["Bi", "4c", 0.1939, 0.5904, 0.1396], ["O", "2b", 0, 0.7394, 0.5], ["O", "4c", 0.076, 0.8084, 0.23], ["O", "4c", 0.101, 0.7234, 0.958], ["F", "2b", 0, 0.3204, 0.5], ["F", "4c", 0.053, 0.3134, 0.215], ["F", "4c", 0.141, 0.9934, 0.703], ["F", "4c", 0.181, 0.2354, 0.983], ["F", "4c", 0.195, 0.6744, 0.446], ["F", "4c", 0.245, 0.9864, 0.233]]}}, "values": {"volume_Å3_per_atom": 14.56, "density_g_per_cm3": 8.69, "formation_energy_eV_per_atom": -2.255, "cohesive_energy_eV_per_atom": 4.07, "band_gap_eV": 4.49, "least_direct_gap_eV": 4.53, "formation_energy_with_spin_orbit_eV_per_atom": -2.099, "band_gap_with_spin_orbit_eV": 3.94, "magnetic_order": "none"}, "measured": ["Measured at 293 K: a = 13.524 Å, b = 5.529 Å, c = 9.189 Å and β = 96.17° (European Journal of Solid State and Inorganic Chemistry 31, 943, 1994; COD 6000685). The relaxed volume is 2.0% smaller. In the measured cell, the relaxed fractional coordinates put the farthest atom 0.37 Å from its measured place. One F atom's nearest neighbours in the measured crystal include O at 2.32 Å, and in the relaxed one those two lie 2.76 Å apart."], "notes_on_the_results": {"notes": ["Relaxed Bi₇O₅F₁₁: space group C2, 23 atoms in the primitive cell, 14.56 Å³ per atom, 8.69 g/cm³", "Neighbours: Bi1 has 4 O (2 at 2.17 and 2 at 2.35 Å) and 4 F (2 at 2.72 and 2 at 2.74 Å). Bi2 has 3 O (1 at 2.21, 1 at 2.28 and 1 at 2.35 Å) and 5 F at 2.26 to 2.91 Å [1 more F at 3.36 Å]. Bi3 has 2 O at 2.22 and 2.24 Å and 6 F at 2.23 to 2.71 Å. Bi4 has 2 O at 2.12 and 2.41 Å and 5 F at 2.30 to 2.66 Å [1 more F at 2.98 Å]. O1 and O2 have 4 Bi at 2.21 to 2.41 Å. O3 has 3 Bi (1 at 2.12, 1 at 2.17 and 1 at 2.28 Å). F1 and F2 have 4 Bi at 2.43 to 2.72 Å. F3 and F6 have 3 Bi at 2.26 to 2.66 Å. F4 has 3 Bi (1 at 2.30, 1 at 2.41 and 1 at 2.74 Å, the nearest two 123° apart). F5 has 4 Bi (1 at 2.23 and 3 at 2.71 to 2.98 Å). The shortest Bi–Bi distance is 3.58 Å.", "DFT ends in this structure both from the starting structure and from a learned potential's guess.", "Formation energy: −2.255 eV per atom, from rhombohedral Bi (space group R-3m), O₂ molecules and F₂ molecules.", "Magnetism: no moments survive from a start with parallel spins.", "Band gap (r²SCAN+rVV10): 4.49 eV, indirect, from a point near k = (0.11, 0.37, −0.5) to the zone-boundary point k = (1, 0, 0). The least direct gap is 4.53 eV, at the zone-boundary point k = (1, 0, 0). Here k is in the reciprocal axes of the conventional cell.", "Band gap in r²SCAN+rVV10, with spin–orbit coupling: 3.94 eV, against 4.49 eV without it. With it the least direct gap is 3.97 eV.", "In r²SCAN+rVV10 the coupling raises the formation energy by 0.156 eV per atom, to −2.099."]}, "run_times": {"this_calculation": ["The learned potential PET-MAD, first guess at the structure, which DFT may not use (23 atoms): 12 s on 4 vCPUs (AMD EPYC).", "r²SCAN+rVV10 single point, 3 runs (23 atoms): from 7 s to 27 s (both of those: 30 k-points, spin-polarised) on 16 vCPUs, summing to 59 s.", "r²SCAN+rVV10 single point (23 atoms, 24 k-points): 12 s on 4 vCPUs (AMD EPYC).", "r²SCAN+rVV10 relaxation, 2 runs (23 atoms, 6 steps): 20 s (30 k-points) and 20 s (24 k-points) on 16 vCPUs.", "r²SCAN+rVV10 single point with band energies, 2 runs (23 atoms, 30 k-points): 11 s (bands at 38 k-points) and 19 s (bands at 79 k-points) on 16 vCPUs (AMD EPYC).", "r²SCAN+rVV10+SOC single point with band energies, 2 runs (23 atoms, 24 k-points): 24 s (bands at 12 k-points) and 24 s (with a search for the band edges over many further k-points) on 16 vCPUs (AMD EPYC).", "Together these used 49 vCPU-minutes."]}}